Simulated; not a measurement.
{"formula": "Sr2Pd3O8", "space_group": "R-3m", "property": "lattice thermal conductivity", "of": {"temperature_K": 600}, "method": {"name": "the phonons' Boltzmann equation with three-phonon, four-phonon and isotope scattering, and wave-like tunnelling between branches, on forces from r²SCAN", "program": "The DFT code, phono3py 4.13 and FourPhonon 1.3, with our own scripts for the force constants", "known_error": "In our test of r²SCAN near 300 K on 44 crystals that are bonded in three dimensions, it lay typically 13% above single crystals' measured values and 50% above polycrystals', and one in ten was off by a factor of 2."}, "notes": ["The crystal is taken as perfectly ordered, and any mixing of its elements on one kind of site, as in a solid solution, would usually lower the conductivity, and greatly if their masses differ widely.", "The conductivity is a mean over directions, for the perfect lattice as it is at 0 K, whether or not that survives to this temperature.", "The force constants were fitted to the forces in 88 randomly displaced supercells, with Born charges found by perturbation theory with r²SCAN.", "The strongest bonds set the cubic forces' share, which says little of a loosely held atom.", "The carriers' medians are weighted by the heat that each mode carries, and that of the free path needn't be the product of the other two. These medians follow whichever modes still carry the heat, so more scattering can raise them.", "Branches are counted from the lowest at each wavevector.", "The phonons' mesh has 729 wavevectors, and a listed mode's share of the heat is that of all its equivalent wavevectors together. The modes nearest Γ also stand for the longer waves that the mesh misses, so their shares, and those of the lowest frequencies, depend on the mesh.", "Tunnelling between branches is in the conductivity, and is left out of the shares of the heat and of the medians.", "An element's sites are numbered in the order in which the structure lists them.", "Wavevectors q are in the reciprocal axes of the conventional cell."], "caution": "The crystal's structure or ground state is in some doubt; see the notes after the results.", "structure": {"cell": {"a": 6.221, "c": 16.266}, "sites": [["Sr", "6c", 0, 0, 0.3543], ["Pd", "9d", 0.5, 0, 0.5], ["O", "6c", 0, 0, 0.1065], ["O", "18h", 0.1481, 0.8519, 0.2323]], "relaxed_in": "r²SCAN", "starting_structure": "a calculated one, made by putting other elements into a structure from the Materials Project or the Crystallography Open Database and relaxing it with the learned potential PET-OMat"}, "values": {"conductivity_W_per_m_K": 8.9, "conductivity_by_axis_W_per_m_K": {"a": 10, "b": 10, "c": 6.8}, "isotopically_pure_conductivity_W_per_m_K": 9.0, "conductivity_in_100_nm_grains_W_per_m_K": 6.2, "conductivity_by_axis_within_one_100_nm_grain_W_per_m_K": {"a": 7.2, "b": 7.2, "c": 4.3}, "frequency_below_which_heat_is_carried_in_100_nm_grains_cm-1": {"50%": 92, "90%": 275}, "percent_of_heat_by_the_lowest_three_branches_in_100_nm_grains": 59, "lattice_thermal_diffusivity_mm2_per_s": 3.3, "isochoric_heat_capacity_MJ_per_m3_K": 2.75, "heat_carriers": {"median_free_path_nm": 29, "median_speed_km_per_s": 2.9, "median_lifetime_ps": 8.8, "percent_of_heat_capacity_that_carries_half_the_heat": 1.6}, "frequency_below_which_heat_is_carried_cm-1": {"50%": 73, "90%": 251}, "percent_of_heat_by_frequency_cm-1": {"0 to 50": 31, "50 to 100": 35, "100 to 150": 12, "150 to 200": 6, "200 to 250": 6, "250 to 300": 4, "300 to 350": 1, "350 to 400": 0, "400 to 450": 1, "over 450": 4}, "percent_of_heat_by_branch": {"1": 20, "2": 26, "3": 26, "4": 4, "5": 2, "6": 2, "7 to 39": 22}, "modes_that_carry_the_most_heat": [{"branch": 3, "at": "q = (1/9, 0, 0)", "equivalent_wavevectors": 6, "frequency_cm-1": 40, "speed_km_per_s": 5.8, "lifetime_ps": 43, "percent_of_heat": 5.6}, {"branch": 1, "at": "q = (1/9, 0, 0)", "equivalent_wavevectors": 6, "frequency_cm-1": 17, "speed_km_per_s": 2.6, "lifetime_ps": 100, "percent_of_heat": 2.5}, {"branch": 2, "at": "q = (1/9, 0, 0)", "equivalent_wavevectors": 6, "frequency_cm-1": 20, "speed_km_per_s": 2.9, "lifetime_ps": 68, "percent_of_heat": 2.2}, {"branch": 2, "at": "q = (0, 1/9, 1/3)", "equivalent_wavevectors": 6, "frequency_cm-1": 28, "speed_km_per_s": 3.0, "lifetime_ps": 72, "percent_of_heat": 2.2}, {"branch": 3, "at": "q = (0, 1/9, 1/3)", "equivalent_wavevectors": 6, "frequency_cm-1": 54, "speed_km_per_s": 5.5, "lifetime_ps": 21, "percent_of_heat": 2.1}, {"branch": 3, "at": "q = (1/9, 1/9, 1/3)", "equivalent_wavevectors": 12, "frequency_cm-1": 75, "speed_km_per_s": 5.2, "lifetime_ps": 14, "percent_of_heat": 2.1}, {"branch": 1, "at": "q = (1/9, 0, 1/3)", "equivalent_wavevectors": 6, "frequency_cm-1": 28, "speed_km_per_s": 2.9, "lifetime_ps": 64, "percent_of_heat": 1.9}, {"branch": 3, "at": "q = (0, 0, 1/3)", "equivalent_wavevectors": 2, "frequency_cm-1": 36, "speed_km_per_s": 5.2, "lifetime_ps": 47, "percent_of_heat": 1.9}], "heat_capacity_weighted_anharmonic_linewidth_percent_of_frequency": 1.5, "cubic_forces_at_classical_thermal_displacements_percent_of_harmonic": 19, "four_phonon_percent_of_heat_carrying_phonons_scattering": 6, "tunnelling_percent_of_conductivity": 5}, "ground_state": {"method": "r²SCAN", "program": "dft", "energy_above_hull_meV_per_atom": 20, "magnetic_order": "none"}, "notes_on_the_results": {"notes": ["The conductivity would be 7% higher without four-phonon scattering, and 1% lower in the relaxation-time approximation.", "Our own correction for the longest sound waves, which phono3py's mesh samples poorly, gives 10% of the conductivity.", "The grains' walls are taken to scatter every phonon. The conductivity in grains includes 0.42 W/(m K) of tunnelling, which was calculated again with the walls' scattering added to the modes' widths. The values by axis within one grain include tunnelling.", "Tunnelling isn't calculated again for the mean values without four-phonon scattering and with one isotope of each element, but is held at 0.42 W/(m K).", "By the fitted force constants, the lowest optical mode at Γ is 144 cm⁻¹, moving the atoms mostly along c, with 97% of its kinetic energy on Sr; and the lowest mode of the waves that double the cell, at q = (0, 1/2, 1), is 59 cm⁻¹, moving the atoms mostly perpendicular to c, with 40% of its kinetic energy on Sr, 38% on Pd and 22% on O (17% on O2). A mode can be low because its atoms are heavy, so these shares needn't show which atom is held most loosely.", "A separate calculation of its harmonic spectrum, by frozen waves, found no imaginary mode at its own wavevectors.", "The remaining notes are on the crystal's structure and ground state.", "The crystal lies 20 meV per atom above another structure of this formula, one from Alexandria in space group C2/m.", "In our tests on compounds of Rh, Ir, Pd, Pt or Au with oxygen or a halogen, so narrow a gap in r²SCAN was typically 45 to 65% narrower than HSE06's, which may itself be too wide."]}, "run_times": {"this_property": ["Drawing of randomly displaced supercells: 2 s on 4 vCPUs (AMD EPYC).", "r²SCAN single point, 80 runs: from 9 s (52 atoms, 9 k-points) to 36 s (65 atoms, 3×3×3 k-mesh) on 16 vCPUs (AMD EPYC), summing to 20 min.", "r²SCAN single point, 12 runs (39 atoms, 12 k-points): 19 to 35 s each on 4 vCPUs (AMD EPYC), summing to 5.5 min.", "r²SCAN DFPT permittivity and Born charges with their ground state (13 atoms, 5×5×5 k-mesh, further k-points of its own for the field's response): 19 s on 16 vCPUs (AMD EPYC).", "phono3py and FourPhonon, phonon Boltzmann transport with three-phonon scattering and randomly sampled four-phonon processes, after a fit of force constants to given forces (13 atoms, 729 three-phonon q-points): 3.7 min on 16 vCPUs (AMD EPYC).", "Together these used 6.7 vCPU-hours."]}}